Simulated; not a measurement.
{"formula": "Zn3In2O6", "space_group": "P1", "property": "band gap", "method": {"name": "HSE06, without phonons or spin–orbit coupling, but for the values that name the coupling", "program": "dft", "known_error": "In our tests on 31 oxides and halides of Zn, Cd, Ga, In, Ge, Sn or Sb, HSE06's gap was nearly always narrower than the measured one, by 0.55 eV on average."}, "notes": ["Coordinates of k are in the reciprocal axes of the conventional cell."], "values": {"band_gap_eV": 2.43, "gap_type": "direct", "valence_top_at": "Γ", "conduction_bottom_at": "Γ", "least_direct_gap_eV": 2.43, "band_gap_with_spin_orbit_eV": 2.4}, "measured": ["Measured on In2O3(ZnO)3 (lamellar, wurtzite-type ZnO slabs interspersed with InO3 lamella, R-3m): band gap 2.6 eV."], "structure": {"cell": {"a": 5.815, "b": 6.728, "c": 14.292, "alpha": 83.14, "beta": 85.94, "gamma": 89.96}, "sites": [["Zn", "1a", 0, 0, 0], ["Zn", "1a", 0, 0.5074, 0.0097], ["Zn", "1a", 0.2405, 0.366, 0.5783], ["Zn", "1a", 0.2418, 0.8645, 0.5753], ["Zn", "1a", 0.2988, 0.4602, 0.1977], ["Zn", "1a", 0.3011, 0.9633, 0.193], ["Zn", "1a", 0.4368, 0.6508, 0.3995], ["Zn", "1a", 0.4968, 0.758, 0.0076], ["Zn", "1a", 0.7368, 0.6126, 0.5806], ["Zn", "1a", 0.7387, 0.1156, 0.5758], ["Zn", "1a", 0.8066, 0.2059, 0.191], ["Zn", "1a", 0.939, 0.4152, 0.403], ["In", "1a", 0.3698, 0.0584, 0.7871], ["In", "1a", 0.3663, 0.5636, 0.791], ["In", "1a", 0.4384, 0.1762, 0.3792], ["In", "1a", 0.4996, 0.2548, 0.0094], ["In", "1a", 0.797, 0.7023, 0.1963], ["In", "1a", 0.8677, 0.8093, 0.7921], ["In", "1a", 0.8731, 0.3114, 0.788], ["In", "1a", 0.9386, 0.9044, 0.3837], ["O", "1a", 0.0244, 0.0425, 0.8622], ["O", "1a", 0.022, 0.5398, 0.8671], ["O", "1a", 0.2131, 0.8288, 0.7144], ["O", "1a", 0.2191, 0.3304, 0.7166], ["O", "1a", 0.2601, 0.4367, 0.3605], ["O", "1a", 0.291, 0.9052, 0.3694], ["O", "1a", 0.3144, 0.9924, 0.0445], ["O", "1a", 0.3264, 0.5044, 0.041], ["O", "1a", 0.4113, 0.1281, 0.5343], ["O", "1a", 0.415, 0.6226, 0.5405], ["O", "1a", 0.4499, 0.7112, 0.1987], ["O", "1a", 0.4694, 0.205, 0.2143], ["O", "1a", 0.5206, 0.7943, 0.866], ["O", "1a", 0.5248, 0.29, 0.8626], ["O", "1a", 0.714, 0.5799, 0.7184], ["O", "1a", 0.7157, 0.0783, 0.7147], ["O", "1a", 0.7637, 0.6506, 0.3582], ["O", "1a", 0.7893, 0.181, 0.37], ["O", "1a", 0.8251, 0.751, 0.0414], ["O", "1a", 0.8387, 0.2378, 0.0424], ["O", "1a", 0.9129, 0.3756, 0.5431], ["O", "1a", 0.9108, 0.8715, 0.5357], ["O", "1a", 0.9681, 0.9569, 0.2243], ["O", "1a", 0.9742, 0.446, 0.1916]], "relaxed_in": "r²SCAN", "starting_structure": "a calculated one from the Materials Project"}, "ground_state": {"method": "r²SCAN", "program": "dft", "energy_above_hull_meV_per_atom": 42, "band_gap_eV": 1.22, "magnetic_order": "none"}, "notes_on_the_results": {"notes": ["The valence bands are as high at the zone-boundary point k = (0, 0, 0.5), to within 0.01 eV.", "The gap with spin–orbit coupling is HSE06's, less the 0.03 eV that the coupling takes from the gap in r²SCAN on this structure."]}, "run_times": {"this_property": ["HSE06 single point with band energies (44 atoms, 24 k-points, bands at 4 k-points): 99 s on 32 vCPUs (AMD EPYC).", "r²SCAN+SOC single point with band energies (44 atoms, 24 k-points, with a search for the band edges over many further k-points): 4.6 min on 16 vCPUs (AMD EPYC).", "Together these used 2.1 vCPU-hours.", "Of these, the runs added for a study of the band edges with spin–orbit coupling (methods run: r²SCAN+SOC) used 74 vCPU-minutes.", "A calculation may also rest on runs that weren't added for it."]}}